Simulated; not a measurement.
{"formula": "Ni3Ti3Te2O16", "space_group": "Cm", "property": "dielectric response", "method": {"name": "r²SCAN+U (U = 2.4 eV on Ni and 1.4 eV on Ti) finite displacements for the vibrations and the Born charges, by forces and Berry phases, and HSE06 perturbation theory for the electronic permittivity, at 0 K, in its magnetic order", "program": "dft", "known_error": "In our tests of this method on magnetic insulators in which HSE06 gave a value, most of them with a U, the electronic permittivity was typically 5% from the measured one (12 crystals, whose mean errors reached 10%), and the static one typically 7% (15, many measured at room temperature, whose mean errors reached 21%)."}, "notes": ["Perturbation theory here doesn't take r²SCAN with spin, so the electronic permittivity is HSE06's, on the same structure.", "The indices and the reflectance, at normal incidence, hold well below the gap and above the vibrations, and the polarisability is by Clausius and Mossotti's relation. A single permittivity is a mean over directions, and the single index and the reflectance follow from the mean electronic permittivity. The principal indices are listed lowest first, and the birefringence is their spread.", "Tensors have x along a and y in the plane of a and b, and a Born tensor is that of the atom at its site's listed position, with a row for each direction of the field. An element's sites are numbered in the structure's order.", "The listed frequencies are harmonic, at Γ and transverse, with each degenerate set given once. Stability away from Γ wasn't calculated.", "The static permittivity is for a cell that keeps its shape, so it leaves out any part from a piezoelectric strain.", "The values leave out spin–orbit coupling.", "The remaining notes are on the crystal's structure and ground state.", "In our tests on oxides of divalent Mn or Ni, the gap in r²SCAN with a U was mostly too narrow, by up to 1.8 eV.", "r²SCAN+U can choose the wrong magnetic order, or give one to a crystal that really has none."], "caution": "Some of these results are doubtful; see the notes after them.", "structure": {"cell": {"a": 10.315, "b": 5.848, "c": 9.12, "beta": 90.9}, "sites": [["Ni", "2a", 0, 0, 0], ["Ni", "4b", 0.0824, 0.2536, 0.5023], ["Ti", "2a", 0.3303, 0, 0.5121], ["Ti", "4b", 0.2579, 0.2512, 0.0043], ["Te", "2a", 0.5099, 0, 0.7782], ["Te", "2a", 0.8461, 0, 0.2832], ["O", "2a", 0.0089, 0, 0.3867], ["O", "2a", 0.1632, 0, 0.5951], ["O", "2a", 0.1769, 0, 0.093], ["O", "2a", 0.3546, 0, 0.9005], ["O", "2a", 0.5058, 0, 0.4069], ["O", "2a", 0.6468, 0, 0.6306], ["O", "2a", 0.6979, 0, 0.1421], ["O", "2a", 0.8231, 0, 0.895], ["O", "4b", 0.0891, 0.2639, 0.8904], ["O", "4b", 0.2687, 0.2619, 0.397], ["O", "4b", 0.4066, 0.2767, 0.1432], ["O", "4b", 0.4249, 0.2145, 0.6444]], "relaxed_in": "r²SCAN+U (U = 2.4 eV on Ni and 1.4 eV on Ti)", "starting_structure": "a calculated one from the Alexandria database"}, "values": {"static_permittivity": 17.8, "electronic_permittivity": 5.02, "ionic_permittivity": 12.8, "refractive_index": 2.24, "principal_refractive_indices": [2.05, 2.211, 2.441], "birefringence": 0.391, "reflectance_below_the_gap": 0.146, "electronic_polarisability_Å3_per_formula_unit": 37.6, "static_permittivity_tensor": [[15.0, 0, 1.8], [0, 26.0, 0], [1.8, 0, 12.6]], "electronic_permittivity_tensor": [[4.77, 0, 0.26], [0, 5.96, 0], [0.26, 0, 4.32]], "born_charges_e": [{"site": "Ni1", "mean": 1.99, "tensor": [[2.64, 0, -0.37], [0, 1.88, 0], [-0.62, 0, 1.43]]}, {"site": "Ni2", "mean": 2.5, "tensor": [[2.28, -0.35, -0.43], [-0.61, 4.1, 0.55], [-0.45, 0.61, 1.13]]}, {"site": "Ti1", "mean": 5.35, "tensor": [[7.68, 0, -0.53], [0, 4.87, 0], [1.71, 0, 3.52]]}, {"site": "Ti2", "mean": 5.19, "tensor": [[4.51, 0.4, 0.62], [1.1, 7.14, -0.83], [1.25, 0.99, 3.93]]}, {"site": "Te1", "mean": 5.68, "tensor": [[5.5, 0, 0.71], [0, 3.79, 0], [-0.53, 0, 7.74]]}, {"site": "Te2", "mean": 5.45, "tensor": [[4.2, 0, 0.51], [0, 5.04, 0], [0.31, 0, 7.13]]}, {"site": "O1", "mean": -2.08, "tensor": [[-2.07, 0, -0.9], [0, -2.68, 0], [-0.73, 0, -1.49]]}, {"site": "O2", "mean": -2.61, "tensor": [[-3.64, 0, 0.65], [0, -3.57, 0], [0.12, 0, -0.61]]}, {"site": "O3", "mean": -2.78, "tensor": [[-2.26, 0, 0.2], [0, -4.89, 0], [0.03, 0, -1.19]]}, {"site": "O4", "mean": -2.53, "tensor": [[-2.51, 0, 1.13], [0, -2.73, 0], [1.27, 0, -2.36]]}, {"site": "O5", "mean": -1.29, "tensor": [[-2.12, 0, 0.45], [0, -1.58, 0], [0.12, 0, -0.16]]}, {"site": "O6", "mean": -1.42, "tensor": [[-1.02, 0, 0.72], [0, -1.19, 0], [0.36, 0, -2.06]]}, {"site": "O7", "mean": -2.0, "tensor": [[-1.06, 0, -0.21], [0, -2.45, 0], [-0.16, 0, -2.5]]}, {"site": "O8", "mean": -2.39, "tensor": [[-1.79, 0, 0.05], [0, -3.9, 0], [0.12, 0, -1.46]]}, {"site": "O9", "mean": -2.27, "tensor": [[-2.64, 0.24, -0.97], [0.33, -1.89, 0.83], [-0.98, 0.63, -2.27]]}, {"site": "O10", "mean": -2.34, "tensor": [[-2.04, -0.12, 0.38], [0.3, -2.85, 1.18], [0.24, 1.3, -2.14]]}, {"site": "O11", "mean": -1.95, "tensor": [[-1.82, -0.26, -0.36], [-0.34, -1.53, -0.29], [-0.68, -0.28, -2.51]]}, {"site": "O12", "mean": -1.82, "tensor": [[-2.05, -0.46, -0.43], [-0.54, -1.27, 0.09], [-0.39, -0.16, -2.13]]}], "infrared_active_frequencies_cm-1": [82, 100, 101, 113, 142, 145, 161, 172, 179, 205, 207, 221, 223, 225, 233, 241, 250, 253, 256, 264, 294, 302, 304, 309, 315, 320, 333, 353, 357, 366, 369, 391, 391, 400, 414, 414, 431, 434, 436, 449, 453, 466, 470, 474, 486, 501, 505, 510, 511, 514, 548, 559, 564, 572, 578, 579, 584, 603, 605, 618, 639, 653, 659, 667, 674, 690, 722, 740, 772], "permittivity_that_each_adds": [0.17, 0.04, 0.15, 0.12, 0.39, 1.14, 0.28, 0.08, 0.06, 0.28, 0.0, 0.56, 0.1, 0.09, 0.0, 0.55, 0.12, 0.05, 0.22, 0.3, 0.0, 0.04, 0.39, 0.14, 1.87, 0.92, 0.57, 0.0, 0.07, 0.03, 1.0, 0.03, 0.0, 0.44, 0.01, 0.07, 0.01, 0.04, 0.0, 0.06, 0.09, 0.18, 0.34, 0.2, 0.02, 0.09, 0.27, 0.08, 0.27, 0.14, 0.01, 0.11, 0.06, 0.02, 0.0, 0.11, 0.03, 0.0, 0.01, 0.03, 0.1, 0.04, 0.08, 0.04, 0.01, 0.01, 0.01, 0.05, 0.0], "other_optical_frequencies_cm-1": [], "highest_polar_longitudinal_frequency_cm-1": 788}, "ground_state": {"method": "r²SCAN+U", "program": "dft", "energy_above_hull_meV_per_atom": 123, "magnetic_order": "ferromagnetic", "kind_of_order_is_decided_in_this_method": false}, "notes_on_the_results": {"notes": ["Of the 12.8 that the ions add to the mean permittivity, 1.87 comes from the vibration at 315 cm⁻¹ (kinetic energy 85% O) and 1.14 from that at 145 cm⁻¹ (49% Ti, 26% Ni, 14% Te and 12% O). The lowest vibration that adds 0.1 or more is at 82 cm⁻¹ (51% Ti, 18% Te, 16% O and 14% Ni), and adds 0.17. The polar vibrations' mean frequency, weighted by what each adds and taken over inverse squares, is 229 cm⁻¹.", "The lowest optical vibration's kinetic energy is 51% Ti, 18% Te, 16% O and 14% Ni, and the highest one's 92% O.", "Where the gap without exact exchange is narrow or closed, as it is here, HSE06's electronic permittivity can be far off.", "A comparison in PBEsol, with a U of 6.2 eV on Ni, on the crystal relaxed again, gave no result. In PBEsol+U the least direct gap is only 0.30 eV, under our limit of 0.3 eV, below which the response to a field may not be converged. That relaxation, and any run in PBEsol with phonons or Berry phases, count in this record's times, but not in its values.", "The remaining notes are on the crystal's structure and ground state.", "The magnetic order is undecided, since the lowest states are too close to rank with confidence."]}, "run_times": {"this_property": ["r²SCAN+U finite-difference Γ-point phonons with their ground state (24 atoms, 160 k-points, spin-polarised): 81 min on 16 vCPUs (Intel Xeon).", "r²SCAN+U single point with Berry-phase polarisation, 85 runs (24 atoms, 196 k-points, spin-polarised): 31 s to 3.5 min each on 16 vCPUs, summing to 2.6 h.", "HSE06 single point (24 atoms, 30 k-points, spin-polarised): 7.7 min on 16 vCPUs (Intel Xeon).", "HSE06 DFPT permittivity and Born charges with their ground state (24 atoms, 30 k-points, further k-points of its own for the field's response, spin-polarised): 13 min on 32 vCPUs (Intel Xeon).", "PBEsol+U single point, 4 runs (24 atoms, spin-polarised): from 20 s (24 k-points, light settings) to 52 s (36 k-points) on 4 vCPUs (Intel Xeon), summing to 2.2 min.", "PBEsol+U single point, 2 runs (24 atoms, spin-polarised): 63 s (160 k-points) and 73 s (192 k-points) on 16 vCPUs (Intel Xeon).", "PBEsol+U search for the lowest filling of the orbitals, 2 runs (24 atoms, 16 k-points, spin-polarised, light settings): 36 to 77 s each on 4 vCPUs (Intel Xeon).", "PBEsol+U relaxation (24 atoms, 75 k-points, spin-polarised, 7 steps): 52 s on 16 vCPUs (Intel Xeon).", "PBEsol+U single point with band energies, 3 runs (24 atoms, 160 k-points, spin-polarised): from 43 s (bands at 15 k-points) to 93 s (bands at 151 k-points) on 16 vCPUs (Intel Xeon), summing to 3.5 min.", "Together these used 74 vCPU-hours."]}}